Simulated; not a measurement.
{"formula": "TiNiGe", "space_group": "Pnma", "property": "Seebeck coefficient against doping and temperature", "of": {"carriers": "electrons"}, "method": {"name": "Boltzmann equation at a constant relaxation time, on HSE06's bands with spin–orbit coupling, as our own script fitted them to its levels and r²SCAN's", "program": "The DFT code and BoltzTraP2 26.3.1", "known_error": "In our tests on five undoped semimetals at 300 K, it had the wrong sign in two, and missed the measured coefficients by 8 to 79 μV/K, while it gave another, Fe₂VAl, a false gap of about 1 eV. In later tests with the DFT code on ScAs and WSi₂, whose bands overlap by over 1 eV, it had the right signs, and missed their small coefficients by up to 7 μV/K. Our only test on a doped crystal whose bands overlap by over 0.1 eV in r²SCAN was Cu₃SbSe₄, which is really a semiconductor, and there it missed measured coefficients by up to 370 μV/K."}, "notes": ["BoltzTraP2 interpolated the bands from 656 k-points that symmetry leaves distinct, and misses further points near the edges by about 2 meV.", "Each mass is that of one parabolic band with as many electrons and the same conductivity or Seebeck coefficient. Those are of the electrons alone, and count the undoped crystal's own among them.", "The values without an axis are for grains of all orientations side by side.", "While one sign of carrier conducts, the coefficient depends on how the relaxation time changes with energy, and not on its length. The second set of values has scattering in proportion to the density of states, which in doped crystals missed measurements by more, nearly always falling short, and sometimes had the wrong sign. Among undoped semimetals it had the measured sign in CoSi, NbP, NbAs, TaAs and ScAs, but on r²SCAN's bands not in Fe₂VAl.", "Doping only moves the Fermi level in the static crystal's bands, which is crude at 10²¹ per cm³. Phonon drag and polarons are left out, and whether the crystal can be so doped or so heated isn't calculated.", "The remaining notes are on the crystal's structure and ground state.", "A real form can lie above another if it is made at high pressure or temperature. DFT can also misrank two forms, as r²SCAN puts rutile above anatase, and hcp Co above bcc."], "caution": "Some of these results are doubtful; see the notes after them.", "values": {"net_doping_per_cm3": [1e+18, 1e+19, 1e+20, 1e+21], "seebeck_coefficient_microvolt_per_K": {"300 K": [-33, -33, -36, -26], "600 K": [-24, -25, -34, -52], "900 K": [-22, -23, -30, -67]}, "seebeck_coefficient_with_scattering_by_density_of_states_microvolt_per_K": {"300 K": [-39, -39, -33, 11], "600 K": [-38, -38, -34, 12], "900 K": [-33, -33, -30, 2]}, "seebeck_coefficient_by_axis_microvolt_per_K": {"a": {"300 K": [11, 11, 6, -51], "600 K": [9, 8, -2, -82], "900 K": [-13, -14, -23, -93]}, "b": {"300 K": [-33, -34, -36, -21], "600 K": [-23, -24, -33, -40], "900 K": [-13, -14, -20, -47]}, "c": {"300 K": [-64, -64, -60, -24], "600 K": [-45, -46, -54, -57], "900 K": [-43, -43, -51, -82]}}, "conductivity_over_relaxation_time_1e18_per_ohm_m_s": {"300 K": [19, 19, 22, 41], "600 K": [23, 23, 24, 40], "900 K": [29, 29, 29, 39]}, "conductivity_over_relaxation_time_by_axis_1e18_per_ohm_m_s": {"a": {"300 K": [11, 11, 11, 18], "600 K": [13, 13, 12, 19], "900 K": [15, 15, 15, 20]}, "b": {"300 K": [30, 31, 34, 66], "600 K": [37, 37, 39, 62], "900 K": [45, 45, 46, 58]}, "c": {"300 K": [15, 16, 19, 40], "600 K": [20, 20, 22, 40], "900 K": [26, 26, 27, 39]}}, "undoped_seebeck_coefficient_microvolt_per_K": {"300 K": -33, "600 K": -24, "900 K": -22}, "undoped_seebeck_coefficient_with_scattering_by_density_of_states_microvolt_per_K": {"300 K": -39, "600 K": -38, "900 K": -33}, "undoped_seebeck_coefficient_by_axis_microvolt_per_K": {"a": {"300 K": 11, "600 K": 9, "900 K": -13}, "b": {"300 K": -33, "600 K": -23, "900 K": -13}, "c": {"300 K": -64, "600 K": -45, "900 K": -43}}, "undoped_conductivity_over_relaxation_time_1e18_per_ohm_m_s": {"300 K": 19, "600 K": 23, "900 K": 29}, "undoped_conductivity_over_relaxation_time_by_axis_1e18_per_ohm_m_s": {"a": {"300 K": 11, "600 K": 13, "900 K": 15}, "b": {"300 K": 30, "600 K": 37, "900 K": 45}, "c": {"300 K": 15, "600 K": 20, "900 K": 26}}, "undoped_carriers_of_each_sign_per_cm3": {"300 K": 1.3e+20, "600 K": 2.1e+20, "900 K": 3.7e+20}, "fermi_level_above_the_conduction_band_bottom_eV": {"300 K": [0.1, 0.1, 0.12, 0.29], "600 K": [0.1, 0.1, 0.12, 0.27], "900 K": [0.11, 0.11, 0.12, 0.24]}, "conductivity_mass_in_electron_masses": {"300 K": [0.3, 0.3, 0.33, 0.69], "600 K": [0.41, 0.42, 0.44, 0.73], "900 K": [0.6, 0.6, 0.62, 0.86]}, "seebeck_mass_in_electron_masses": {"300 K": [0.9, 0.9, 0.86, 0.91], "600 K": [0.89, 0.89, 0.89, 1.1], "900 K": [1.0, 1.0, 1.1, 1.2]}, "highest_power_factor_over_relaxation_time_1e10_W_per_m_K2_s": {"300 K": 2.9, "600 K": 11, "900 K": 17}, "doping_at_that_power_factor_per_cm3": {"300 K": 1e+20, "600 K": 1e+21, "900 K": 1e+21}, "seebeck_coefficient_at_that_power_factor_microvolt_per_K": {"300 K": -35, "600 K": -52, "900 K": -67}, "overlap_of_these_bands_eV": 0.25}, "structure": {"cell": {"a": 6.231, "b": 3.723, "c": 7.092}, "sites": [["Ti", "4c", 0.0246, 0.25, 0.1874], ["Ni", "4c", 0.1374, 0.25, 0.56], ["Ge", "4c", 0.2575, 0.25, 0.8796]], "relaxed_in": "r²SCAN", "starting_structure": "a calculated one from the Materials Project"}, "ground_state": {"method": "r²SCAN", "program": "dft", "energy_above_hull_meV_per_atom": 48, "magnetic_order": "none"}, "notes_on_the_results": {"notes": ["The bands are r²SCAN's, corrected by a fit to HSE06's own levels at 66 k-points. Near the edges the fit misses a point that is left out of it by about 21 meV, on average.", "The bands have an overlap of 0.25 eV, against an overlap of 0.18 eV in r²SCAN with spin–orbit coupling. A narrow gap or an overlap can change much with the method, and these results with it.", "Within 0.3 eV of their bottom, the conduction bands have minima at a point near k = (0.4, 0, 0.38) (4 valleys). Here k is in the reciprocal axes of the conventional cell. Valleys with a barrier of under 15 meV between them count as one.", "If the real crystal has a gap, even HSE06 may leave it too narrow or closed, since the structure was relaxed without one, which can move the bonds that set it.", "The undoped crystal's own electrons and holes change the coefficient by 10 μV/K or more up to 10²⁰ per cm³ at 300 K, up to 10²⁰ at 600 K and up to 10²¹ at 900 K, and the second set's often at heavier doping and lower temperature too. Those values hang on the overlap, and on giving electrons and holes the same relaxation time.", "The undoped values hang on the overlap, and the coefficient above all on the assumption that electrons and holes have the same relaxation time.", "The highest power factor is sought among the dopings of 10¹⁷ to 10²¹ per cm³ that give the coefficient the carriers' own sign, and leave the Fermi level within 0.5 eV of the overlap. At 600 and 900 K it is still rising at one of those limits. At 300, 600 and 900 K its coefficient is under 100 μV/K in size, so the carriers' own conduction of heat would leave a poor thermoelectric.", "The remaining notes are on the crystal's structure and ground state.", "The crystal lies 48 meV per atom above another structure of this formula, one built by analogy with a form of TiPtGe, in space group F-43m."]}, "run_times": {"this_property": ["r²SCAN+SOC single point with band energies, 14 runs (12 atoms, 320 k-points): from 30 s (bands at 5 k-points) to 58 s (bands at 83 k-points) on 16 vCPUs (AMD EPYC), summing to 9.7 min.", "Gaussian-process model of a hybrid's correction to the bands, 5 runs: 3 to 5 s each on 4 vCPUs, summing to 19 s.", "HSE06+SOC single point with band energies, 9 runs (12 atoms, 45 k-points, bands at 6 k-points, light settings): 4.9 to 6.5 min each on 32 vCPUs, summing to 49 min.", "BoltzTraP2, band interpolation and Boltzmann transport (12 atoms, 14 bands, 656 irreducible k-points): 26 s on 4 vCPUs (AMD EPYC).", "BoltzTraP2, band interpolation and search for valleys (12 atoms, 14 bands, 656 irreducible k-points): 21 s on 4 vCPUs (AMD EPYC).", "Together these used 29 vCPU-hours."]}}